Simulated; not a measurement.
{"formula": "Ti3NbMn2", "space_group": "P4/mmm", "property": "optical response and colour of a metal", "method": {"name": "r²SCAN", "program": "dft", "known_error": "In our tests on 21 metals, its reflectance near 633 nm missed the measured one by 4 percentage points in the median, but by 19 to 28 in copper, TiN and AuAl₂, and in an earlier test by 38 in VN."}, "notes": ["The spectrum is that of independent particles, without local fields or spin–orbit coupling. The free electrons' damping isn't calculated, but taken as 0.1 eV. The transitions between bands are smeared by 0.1 eV, and their lifetimes, which would smooth peaks and dips, are left out.", "A reflectance is a flat surface's at normal incidence, and the colour is that of its mirror reflection in daylight. They and ε are means over polarisations. The film is free-standing and has that mean ε, and the sunlight is AM1.5G. The sphere is far smaller than the wavelength, and a value for a range is a mean over photon energy. The dip is the lowest clear local minimum from 390 to 750 nm, and its place is only rough.", "These are the figures of the magnetic order that is given, and can change much with that order. The plasma energy and colour can be far off if the moments are false.", "The lowest plasmon is taken as the first energy at which ε₁ rises through zero with an ε₂ under 2, or under 5 if that zero is sharp. The strongest peak of energy loss can lie far higher. Over 8 eV ε₁ often grazes zero, so the plasmon can be many eV wide, and another zero could have counted. Its energy hasn't been tested against measurement.", "The remaining notes are on the crystal's structure and ground state.", "r²SCAN can give a metal moments that are too large, or that the real one lacks, and can choose the wrong order."], "caution": "The crystal's structure or ground state is in some doubt; see the notes after the results.", "values": {"unscreened_plasma_energy_of_free_electrons_eV": 4.94, "least_unscreened_plasma_energy_over_polarisations_eV": 3.35, "polarisation_of_plasmon_and_onset": "across c", "lowest_plasmon_eV": 10.07, "interband_onset_eV": null, "reflectance_percent": {"450 nm": 54, "550 nm": 52, "633 nm": 53, "650 nm": 54}, "permittivity_at_633_nm": {"ε1": 2.8, "ε2": 22}, "dip_in_reflectance": {"wavelength_nm": 520, "reflectance_percent": 52}, "interband_ε2": {"0.5 eV": 60, "0.75 eV": 48, "1 eV": 37, "1.25 eV": 33, "1.5 eV": 29, "2 eV": 22, "3 eV": 24, "5 eV": 11}, "colour_CIELAB": {"L*": 78, "a*": 1, "b*": -1, "C*": 2}, "sunlight_absorbed_by_an_opaque_piece_percent": 40, "daylight_through_a_10_nm_film_percent": 20, "width_of_hyperbolic_range_eV": 0.0, "absorption_of_a_small_sphere_in_water_um2_per_um3": {"400 to 700 nm": 11, "700 to 1350 nm": 4.6}, "mean_interband_ε2_from_800_to_2500_nm": 40}, "structure": {"cell": {"a": 3.001, "c": 9.859}, "sites": [["Ti", "1a", 0, 0, 0], ["Ti", "2g", 0, 0, 0.2981], ["Nb", "1d", 0.5, 0.5, 0.5], ["Mn", "2h", 0.5, 0.5, 0.1541]], "relaxed_in": "r²SCAN", "starting_structure": "a calculated one from the Alexandria database"}, "ground_state": {"method": "r²SCAN", "program": "dft", "energy_above_hull_meV_per_atom": 36, "magnetic_order": "ferrimagnetic", "kind_of_order_is_decided_in_this_method": false}, "notes_on_the_results": {"notes": ["The free electrons' plasma energy is 4.94 eV (5.6 across c and 3.3 along c). The plasmon is given for light polarised across c, where the crystal conducts best. That polarisation's ε₁ first rises through zero at 1.87 eV, but with an ε₂ of 20 that is too damped to count as a plasmon. The lowest zero that is sharp, or has little loss, is the plasmon at 10.07 eV.", "For light polarised across c, the ε₂ of the transitions between bands is already over 1 at 0.3 eV, the lowest energy that is looked at, so no onset is given. A clear window, in which it stays under 1 just above the plasmon, is looked for only where the plasmon lies under 5 eV.", "At 633 nm, depending on the polarisation, it reflects 52% across c and 55% along c, a contrast of 3 points.", "The absorption of a small sphere of it in water has no strong, clear peak between 0.5 and 5 eV, but rises to 35 μm² per μm³ by 5 eV. The sphere's plasmon needs ε₁ near −3.5 and a small ε₂.", "From 0.92 eV to 1.86 eV, ε₁ is negative for one polarisation and positive for another, and that is the widest of several such stretches. But to count as hyperbolic it has to be larger in size than ε₂ in both, and no such range is 0.05 eV wide. Within that stretch it comes nearest at 1.75 eV, where ε is −2.7 + 21i across c and 3.1 + 25i along c.", "The remaining notes are on the crystal's structure and ground state.", "The magnetic order is undecided, since the lowest states are too close to rank with confidence."]}, "run_times": {"this_property": ["r²SCAN single point with independent-particle optics (6 atoms, 972 k-points, 99 bands, k·p interpolation between the k-points, spin-polarised): 2.0 min on 4 vCPUs (AMD EPYC)."]}}